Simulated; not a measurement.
{"formula": "LiAgAl2Se4", "space_group": "I-4", "property": "refractive index and optical absorption", "method": {"name": "r²SCAN by independent particles, moved to HSE06's gap, without excitons, local fields, phonons or spin–orbit coupling", "program": "dft", "known_error": "In our tests on 54 crystals with direct gaps over 1.2 eV, it missed the refractive index measured below the gap by 3% on average, while Abbe numbers were about a quarter too high, and absorption near the edge was often only half the measured."}, "notes": ["The onsets share the error of HSE06's gap. In our tests on 80 compounds of Cu or Ag, HSE06 missed the measured gap by 0.35 eV on average, and was usually too narrow.", "The remaining notes are on the crystal's structure and ground state.", "r²SCAN puts Cu's and Ag's filled d levels too high, so such a compound's gap is typically 0.6 to 1.1 eV too narrow, and can close."], "values": {"refractive_index_at_long_wavelengths": 2.29, "electronic_permittivity": 5.26, "refractive_index_at_589_nm": 2.41, "refractive_index_at_589_nm_by_polarisation": {"across c": 2.42, "along c": 2.39}, "birefringence_at_long_wavelengths": 0.024, "birefringence_at_589_nm": 0.025, "abbe_number": 15, "onset_of_direct_absorption_at_1_per_μm_eV": 3.29, "onset_above_band_gap_eV": 0.15, "onset_of_direct_absorption_at_10_per_μm_eV": 4.14, "direct_absorption_at_589_nm_per_μm": 0, "efficiency_of_an_ideal_solar_cell_0.5_μm_thick_by_direct_absorption_percent": 2.3}, "structure": {"cell": {"a": 5.94, "c": 10.84}, "sites": [["Li", "2a", 0, 0, 0], ["Ag", "2c", 0, 0.5, 0.25], ["Al", "2b", 0, 0, 0.5], ["Al", "2d", 0, 0.5, 0.75], ["Se", "8g", 0.2193, 0.2571, 0.6209]], "relaxed_in": "r²SCAN", "starting_structure": "a calculated one, made by putting other elements into a structure from the Materials Project or the Crystallography Open Database and relaxing it with the learned potential PET-OMat"}, "ground_state": {"method": "r²SCAN", "program": "dft", "energy_above_hull_meV_per_atom": 0, "magnetic_order": "none"}, "notes_on_the_results": {"notes": ["Every transition is moved up by 0.48 eV, which makes the least direct gap 3.18 eV, as in HSE06. The band gap in HSE06 is 3.13 eV, and without phonons nothing is absorbed between the two.", "The transition across r²SCAN's least direct gap, at Γ, is allowed: its Kane energy 2|p|²/m is 2.95 eV, as a mean over polarisations (0.00 across c and 8.9 along c). Another strong transition lies only 0.12 eV higher, and isn't counted.", "Some polarisation reaches 1 per μm at 3.20 eV, and at 3.32 eV all of them do, a spread of 0.12 eV. By axis, it is first reached at 3.32 eV across c and 3.20 eV along c.", "Up to 10 eV, the mean ε₂, smoothed by 0.1 eV, has peaks of 5.8 at 4.7 eV and 9.0 at 6.8 eV.", "Sunlight (AM1.5G) offers 1.2 mA/cm² above the band gap of 3.13 eV, of which a film 500 nm thick on a mirror, with no reflection at its front, absorbs 0.9. With only the radiative loss of a perfect absorber with that gap, a film's efficiency would be 2.3%."]}, "run_times": {"this_property": ["HSE06 single point with band energies (8 atoms, 4×4×4 k-mesh, bands at 1 k-point): 22 s on 16 vCPUs (Intel Xeon).", "r²SCAN single point with independent-particle optics (8 atoms, 5×5×5 k-mesh, 82 bands, k·p interpolation between the k-points): 48 s on 4 vCPUs (Intel Xeon).", "r²SCAN single point with independent-particle optics (8 atoms, 5×5×5 k-mesh, 1 k-point for the optics, 17 empty bands): 19 s on 4 vCPUs (Intel Xeon).", "Together these used 10 vCPU-minutes."]}}